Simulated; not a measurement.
{"formula": "LiCaP3O9", "space_group": "P-1", "property": "spin–orbit splittings at the band edges", "method": {"name": "r²SCAN with spin–orbit coupling", "program": "dft", "known_error": "In our tests on 11 semiconductors with no atom heavier than tellurium, r²SCAN's split-off energies were typically 5% under the measured ones (in Carrier and Wei, arXiv:cond-mat/0403409), while its gaps are usually too narrow, and its spin splittings have had only one test against measurement (Sakano et al., arXiv:1205.3005)."}, "notes": ["The bands, and so the gap, were made self-consistent with spin–orbit coupling, with no atom moved.", "The crystal has an inversion, which with time reversal keeps every level twofold, so no band's spins are split.", "Coordinates of k are in the reciprocal axes of the conventional cell.", "The remaining notes are on the crystal's structure and ground state.", "The gap in r²SCAN is typically 20 to 30% too narrow, by our tests."], "structure": {"cell": {"a": 6.671, "b": 6.943, "c": 7.354, "alpha": 83.59, "beta": 81.11, "gamma": 81.9}, "sites": [["Li", "2i", 0.0332, 0.1662, 0.1743], ["Ca", "2i", 0.4831, 0.776, 0.8577], ["P", "2i", 0.0998, 0.6139, 0.212], ["P", "2i", 0.2821, 0.8443, 0.4482], ["P", "2i", 0.3495, 0.2924, 0.7705], ["O", "2i", 0.1382, 0.7602, 0.0498], ["O", "2i", 0.1376, 0.3628, 0.7031], ["O", "2i", 0.1652, 0.4028, 0.1917], ["O", "2i", 0.1829, 0.6691, 0.39], ["O", "2i", 0.2248, 0.8535, 0.6513], ["O", "2i", 0.2527, 0.022, 0.3174], ["O", "2i", 0.344, 0.1149, 0.9065], ["O", "2i", 0.4382, 0.4532, 0.8353], ["O", "2i", 0.4769, 0.2378, 0.5752]], "relaxed_in": "r²SCAN", "starting_structure": "a measured one from the Crystallography Open Database"}, "values": {"r²SCAN_gap_without_the_coupling_eV": 6.56, "r²SCAN_gap_with_the_coupling_eV": 6.56, "valence_top_at": "near k = (0.08, −0.13, 0.33)", "conduction_bottom_at": "Γ", "valence_spin_splitting_meV": 0, "valence_spin_splitting_coefficient_α_eV_Å": 0, "conduction_spin_splitting_meV": 0, "conduction_spin_splitting_coefficient_α_eV_Å": 0}, "ground_state": {"method": "r²SCAN", "program": "dft", "energy_above_hull_meV_per_atom": 0, "magnetic_order": "none"}, "notes_on_the_results": {"notes": ["Without the coupling, neither edge is a threefold level that lies clear of the other bands, so no split-off energy is given."]}, "run_times": {"this_property": ["r²SCAN+SOC single point with band energies (28 atoms, 36 k-points, with a search for the band edges over many further k-points): 33 s on 16 vCPUs (AMD EPYC)."]}}